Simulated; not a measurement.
{"formula": "Cu2ZnSiTe4", "space_group": "I-42m", "property": "point defect", "of": {"defect": "P on Si's site"}, "method": {"name": "HSE06 supercell at one k-point, with the atoms relaxed from where r²SCAN+rVV10 left them after a search in PBEsol, and corrected for its size, with r²SCAN+rVV10's changes of energy in a larger supercell of 128 atoms", "program": "VASP 6.6.1, with our DFT code for the band gap and the permittivities, and pydefect 0.10.1 for the correction", "known_error": "Twenty donors' levels were 0.13 eV from measured ones on average, but the eight deeper than 0.1 eV were 0.3 off and the worst 1.2; those tests had no larger supercell and no relaxation in the hybrid."}, "notes": ["Charges from +1 to −1 were calculated, in a supercell of 48 atoms whose images lie 11.1 Å apart. There, at one mean-value k-point, away from Γ, VASP relaxed eight defect structures with PBEsol, and then, with r²SCAN+rVV10, the best at each charge that the defect held. A relaxation stops, often at its first step in the second functional, once it is predicted to gain under 4 meV more in the first or 8 meV in the second, and that gain is counted. One that runs out of steps may have up to 50 meV left. The size correction (after Kumagai and Oba) uses a static permittivity of 12.6 to 12.7 by axis.", "Only the nearest neighbours are listed, so longer bonds may be left out.", "The remaining notes are on the crystal's structure and ground state.", "r²SCAN+rVV10 puts Cu's and Ag's filled d levels too high, so such a compound's gap is typically 0.6 to 1.1 eV too narrow, and can close.", "With spin–orbit coupling a gap in r²SCAN+rVV10 is usually too narrow, so it needn't be nearer the real one than the gap without."], "caution": "Some of these results are doubtful; see the notes after them.", "values": {"host_band_gap_eV": 1.14, "stable_charges": [1, 0, -1], "transition_levels": [{"charges": "+1/0", "above_valence_band_eV": 0.46, "below_conduction_band_eV": 0.68}, {"charges": "0/-1", "above_valence_band_eV": 0.86, "below_conduction_band_eV": 0.28}], "capture_of_a_carrier": {"charge_before": 1, "captures": "electron", "zero_phonon_line_eV": 0.68, "relaxation_energy_eV": 0.16, "mean_phonon_energy_meV": 19, "huang_rhys_factor": 8.6, "classical_barrier_to_nonradiative_capture_eV": 0.43, "emission_peak_if_radiative_eV": 0.52, "emission_width_at_300_K_eV": 0.22}}, "structure": {"cell": {"a": 5.947, "c": 11.842}, "sites": [["Cu", "4d", 0, 0.5, 0.25], ["Zn", "2a", 0, 0, 0], ["Si", "2b", 0, 0, 0.5], ["Te", "8i", 0.2422, 0.2422, 0.3703]], "relaxed_in": "r²SCAN+rVV10", "starting_structure": "a calculated one from the Materials Project"}, "ground_state": {"method": "r²SCAN+rVV10", "program": "our DFT code", "energy_above_hull_meV_per_atom": 11, "magnetic_order": "none"}, "notes_on_the_results": {"notes": ["VASP then relaxed the perfect cell and three of the defect's structures in HSE06, on the same lattice but without dispersion forces. The perfect cell's atoms moved by up to 0.03 Å, which gained 0.10 eV, and the defect's structures were given the same moves beforehand. The valence-band top is the perfect cell's highest level, moved by r²SCAN's step from its k-point to the true top. The gap of 1.14 eV is HSE06's by our DFT code on r²SCAN's structure, plus the 0.11 eV by which relaxing widened it at the cell's k-point. These values leave out spin–orbit coupling, which narrows the ground state's gap by 0.17 eV.", "With r²SCAN+rVV10, VASP also relaxed the states that are stable or nearly so in a larger supercell, of 128 atoms whose images lie 16.8 Å apart, and corrected them likewise. That changed their energies by 0.00 eV at +1, −0.02 eV at 0 and −0.03 eV at −1. HSE06 wasn't run in that cell, and its energies at those charges are given the same changes.", "As the Fermi level rises through the gap, the defect's charge goes from +1 to 0, then −1. (+1/0) lies 0.46 eV above the valence-band top and 0.68 eV below the conduction-band bottom. (0/−1) lies 0.86 eV above the valence-band top and 0.28 eV below the conduction-band bottom.", "Counting from the valence-band top, the study from r²SCAN+rVV10's energies, in HSE06's gap of 1.03 eV on r²SCAN's structure, has (+1/0) at 0.40 eV; (0/−1) at 0.80 eV.", "At a charge of +1, it has 4 Te at 2.51 Å, where Si had 4 Te at 2.53 Å. At a charge of 0, with one unpaired electron and 71% of the atoms' spin on four Te and one P, it has 4 Te at 2.59 Å, where Si had 4 Te at 2.53 Å. At a charge of −1, it has 4 Te at 2.63 to 2.67 Å, where Si had 4 Te at 2.53 Å.", "The defect's own relaxation in HSE06 gained 0.01 eV at +1, 0.00 eV at 0 and 0.01 eV at −1.", "At a charge of +1 the defect can capture an electron from the conduction-band bottom, which frees 0.68 eV. The atoms then move, by 2.5 amu^½ Å in mass-weighted distance, and give 0.16 eV to phonons, so the emission peaks at 0.52 eV. Of that relaxation, 0.02 eV is the correction for the cell's size, mostly for the ions' polarisation beyond it. The motion and its forces are only those within the cell. By the forces that set off that motion, the phonons' mean energy is 19 meV, and so the Huang–Rhys factor is 8.6. That makes the band 0.13 eV wide at half its height in the cold, and 0.22 eV at 300 K. The two states' parabolas cross 0.43 eV up, which is the classical barrier to capture without light. Any error in HSE06's gap passes into these energies. Stiff modes rule the phonons' mean energy, so the Huang–Rhys factor is a lower bound. In our one test, HSE06 put the emission of C in GaN 0.6 eV too low.", "Not every starting structure settled in the search for a distortion that traps an electron at a charge of +1, so a lower state at a charge of 0 may have been missed."]}, "run_times": {"this_property": ["Our DFT code, r²SCAN single point, 2 runs (8 atoms): 11 s (200 k-points) and 14 s (75 k-points) on 4 vCPUs (Intel Xeon).", "Our DFT code, r²SCAN single point with band energies, 3 runs (8 atoms): from 9 s (5×5×5 k-mesh, bands at 4 k-points) to 24 s (147 k-points, bands at 70 k-points) on 4 vCPUs (Intel Xeon 6975P-C), summing to 44 s.", "Our DFT code, HSE06 single point with band energies (8 atoms, 75 k-points, bands at 3 k-points): 61 s on 16 vCPUs (AMD EPYC).", "Our DFT code, r²SCAN DFPT Γ-point phonons, permittivity and Born charges with their ground state (8 atoms, 200 k-points, further k-points of its own for the field's response): 5.5 min on 4 vCPUs (Intel Xeon Platinum 8488C).", "pydefect, finite-size charge corrections, 13 runs: 2 to 3 s each on 4 vCPUs, summing to 29 s.", "Its runs, timed or not, include those on the perfect crystal, and the semilocal search for the defect's structures."]}}